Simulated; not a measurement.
{"formula": "ScCr2Ga4", "space_group": "I4/mmm", "property": "orbital make-up of the electronic states", "method": {"name": "r²SCAN, with Löwdin's projections of the states", "program": "our DFT code", "known_error": "In our tests on 61 crystals, our DFT code and VASP agreed within 0.05 eV on a centre and 1 point on a share nine times in ten, but another choice of orbitals often changes a share by 10 to 60% of itself, and typically moves a centre by 0.1 eV, or by 0.3 for an early metal's d and 0.7 for a metal's p."}, "notes": ["Our DFT code projects the states on free atoms' orbitals, made orthogonal by Löwdin's method, and our own script averages over energy, so counts and shares are approximate.", "A shell's centre is the mean energy of the middle 80% of its filled states, over all its element's atoms, and its marks are the means around their 10% and 90% points. Its count includes its share of the bonds, so a formally empty shell has one too.", "Energies are from the Fermi level, and states are counted down to −17 eV. A shell may have gaps between its marks, so its centre is a mean and needn't be a level. Weight in a distant band can pull a mark far out, and the centre too.", "Densities of states are of both spins, and are converged to about 5%, except beside narrow peaks and in dips. Those at the Fermi level are averaged over about 0.1 eV, so beside a steep edge they take in its tail.", "The rest of the states lies in shells that aren't named, such as most elements' outer s, or in no orbital, as between the atoms. Most metals' empty p shells aren't projected on, so their neighbours' counts and shares take in part of that weight.", "The d shell of Sc is wide enough to take in part of the neighbours' states, so its weight in the filled states and at the Fermi level can be too high.", "The remaining notes are on the crystal's structure and ground state.", "r²SCAN puts the magnetic metals Cr, Fe and Co too low in energy beside many of their compounds, so one that has been made can seem unstable, most of all where that element is among its competing phases.", "r²SCAN can give a metal moments that are too large, or that the real one lacks, and can choose the wrong order."], "values": {"filled_shells": {"Sc 3d": {"electrons_per_atom": 1.9, "centre_eV": -1.91, "lower_mark_eV": -6.5, "upper_mark_eV": -0.2}, "Cr 3d": {"electrons_per_atom": 5.0, "centre_eV": -2.57, "lower_mark_eV": -4.6, "upper_mark_eV": -0.9}, "Ga 4s": {"electrons_per_atom": 1.0, "centre_eV": -7.4, "lower_mark_eV": -10.3, "upper_mark_eV": -2.8}, "Ga 4p": {"electrons_per_atom": 2.3, "centre_eV": -3.91, "lower_mark_eV": -8.4, "upper_mark_eV": -1.1}}, "states_at_the_fermi_level_per_eV_per_atom": 0.32, "mean_states_per_eV_per_atom_in_ranges_from_the_fermi_level": {"−1.5 to 0 eV": 0.38, "−0.3 to 0 eV": 0.47, "0 to 0.3 eV": 0.44, "0 to 1.5 eV": 0.75}, "shares_at_the_fermi_level_percent": {"Cr 3d": 33, "Sc 3d": 30, "Ga 4p": 25, "Ga 4s": 8, "the rest": 4}, "states_at_the_fermi_level_per_eV_per_atom_of_its_element": {"Sc 3d": 0.69, "Cr 3d": 0.37, "Ga 4s": 0.043, "Ga 4p": 0.14}}, "structure": {"cell": {"a": 6.565, "c": 5.139}, "sites": [["Sc", "2a", 0, 0, 0], ["Cr", "4d", 0, 0.5, 0.25], ["Ga", "8h", 0.3021, 0.3021, 0]], "relaxed_in": "r²SCAN", "starting_structure": "a calculated one from the Alexandria database"}, "ground_state": {"method": "r²SCAN", "program": "our DFT code", "energy_above_hull_meV_per_atom": 29, "magnetic_order": "antiferromagnetic"}, "notes_on_the_results": {"notes": ["Within 1.5 eV of the Fermi level the density of states, per eV and atom and averaged over about 0.1 eV, is highest (1.23) at +1.35 eV. Within 1.5 eV of the Fermi level it is lowest (0.19) at −1.10 eV."]}, "run_times": {"this_property": ["Our DFT code, r²SCAN single point with density of states (14 atoms, 252 k-points, 1,300-point k-mesh for the density of states, spin-polarised): 34 s on 16 vCPUs (AMD EPYC)."]}}